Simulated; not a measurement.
{"formula": "La2Co5Ga4", "space_group": "Fmmm", "property": "magnetic ground state among collinear orders", "method": {"name": "r²SCAN", "program": "dft", "known_error": "On metals of V to Ni other than oxides and halides in our tests, it told rightly whether a magnet has a net moment or is an antiferromagnet in 82 of 96, made strong magnets' net moments 14% too large on average, and gave moments to 13 of 22 that have no magnetic order. Its competing phases and elements may have used any of our builds. Put on one zero, their energies agreed within 0.13 meV per atom in nine of ten, but about one magnetic run in fifty ended in another state."}, "notes": ["The moments are spins alone, and a site's is that within a sphere whose radius is about 0.4 of its atom's shortest bond.", "A label such as Co1 counts that element's sites, in the structure's order.", "The polarisation is averaged over about 0.1 eV.", "Moments that are too large can reverse the polarisation's sign, as they do in iron.", "r²SCAN puts the magnetic metals Cr, Fe and Co too low in energy beside many of their compounds, so one that has been made can seem unstable, most of all where that element is among its competing phases.", "In our tests r²SCAN made most magnetic metals' net moments too large, a few by over half. A weak moment can be several times too large, and even a large one may not be real."], "caution": "Some of these results are doubtful; see the notes after them.", "structure": {"cell": {"a": 5.493, "b": 9.692, "c": 14.199}, "sites": [["La", "8i", 0, 0, 0.3688], ["Co", "4a", 0, 0, 0], ["Co", "8e", 0.25, 0.25, 0], ["Co", "8f", 0.25, 0.25, 0.25], ["Ga", "16m", 0, 0.1583, 0.1283]], "relaxed_in": "r²SCAN", "starting_structure": "a guess, made by putting other elements into a known structure and scaling its cell"}, "values": {"magnetic_order": "ferrimagnetic", "kind_of_order_is_decided_in_this_method": true, "net_moment_μB_per_formula_unit": 3.64, "magnetisation_T": 0.22, "site_moments_μB": {"La": -0.08, "Co1": -1.14, "Co2": 1.49, "Co3": 1.33}, "spin_polarisation_at_fermi_level_percent": 12, "list_of_orders": [{"order": "the ground state's order (spins opposed in none of the Co2–Co2 pairs at 2.75 Å, none of the Co3–Co3 pairs at 2.75 Å, all of the Co1–Co2 pairs at 2.75 Å and none of the Co2–Co3 pairs at 3.59 Å)", "energy_meV_per_magnetic_atom": -1.4}, {"order": "parallel spins", "energy_meV_per_magnetic_atom": 0}, {"order": "spins opposed in none of the Co2–Co2 pairs at 2.75 Å, none of the Co3–Co3 pairs at 2.75 Å, half of the Co1–Co2 pairs at 2.75 Å and none of the Co2–Co3 pairs at 3.59 Å", "energy_meV_per_magnetic_atom": 4.7}, {"order": "spins opposed in all of the Co2–Co2 pairs at 2.75 Å, none of the Co3–Co3 pairs at 2.75 Å, half of the Co1–Co2 pairs at 2.75 Å and half of the Co2–Co3 pairs at 3.59 Å", "energy_meV_per_magnetic_atom": 34}]}, "ground_state": {"method": "r²SCAN", "program": "dft", "energy_above_hull_meV_per_atom": 187}, "notes_on_the_results": {"notes": ["By their coarse meshes of k-points, the list's energies can be several meV off.", "Spins are parallel out to 2.75 Å, and opposed in all of the Co1–Co2 pairs at 2.79 Å and in none of the Co2–Co3 pairs at 3.55 Å.", "This is the lowest state found from 19 collinear starts. The list's distances and energies, per Co, are from rougher runs with fewer k-points, on the structure relaxed from parallel spins. With the two compared states relaxed and with the full k-points, this state lies 11.1 meV per Co below parallel spins. The list leaves out further states, from +14.5 up."]}}